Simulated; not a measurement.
{"formula": "Ba2Sr2Bi2O", "space_group": "I4/mmm", "property": "Bader charges", "method": {"name": "r²SCAN+rVV10, with Bader's analysis of the density", "program": "our DFT code", "known_error": "In our tests on over 100 crystals, our DFT code's and VASP's mean charges of an element differed by 0.01 e in the median, and by about 0.3 e at most, in perchlorates, where our DFT code's match a calculation with all the electrons."}, "notes": ["A Bader charge is not an oxidation state: in a salt it's usually smaller, and in an alloy it also counts how the atoms share the space.", "Our own script averages the atoms' charges, and gives any maximum of the density on a bond between two like atoms of a non-metal or metalloid to those atoms.", "The values leave out spin–orbit coupling.", "The remaining notes are on the crystal's structure and ground state.", "The ground state's two gaps alone don't show whether spin–orbit coupling has inverted the bands.", "Without spin–orbit coupling, the gap in r²SCAN+rVV10 of a compound of Pb, Bi or Po can be far wider than the real one, as it is in PbTe and Bi₂Te₃.", "With spin–orbit coupling a gap in r²SCAN+rVV10 is usually too narrow, unless the bands are inverted, so it needn't be nearer the real one than the gap without."], "structure": {"cell": {"a": 5.103, "c": 18.11}, "sites": [["Ba", "4e", 0, 0, 0.1662], ["Sr", "4c", 0, 0.5, 0], ["Bi", "4e", 0, 0, 0.3664], ["O", "2a", 0, 0, 0]], "relaxed_in": "r²SCAN+rVV10", "starting_structure": "a calculated one, made by putting other elements into a structure from the Materials Project or the Crystallography Open Database and relaxing it with the learned potential PET-OMat"}, "values": {"mean_charges_e": {"Ba": 1.3, "Sr": 1.39, "Bi": -1.92, "O": -1.54}, "mean_basin_volumes_Å3": {"Ba": 31.1, "Sr": 19.6, "Bi": 58.2, "O": 18.0}}, "ground_state": {"method": "r²SCAN+rVV10", "program": "our DFT code", "energy_above_hull_meV_per_atom": 0, "magnetic_order": "none"}, "run_times": {"this_property": ["Our DFT code, r²SCAN+rVV10 single point with Bader charges (7 atoms, 200 k-points): 15 s on 4 vCPUs (AMD EPYC)."]}}